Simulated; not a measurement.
{"formula": "KNiCoF6", "space_group": "C2", "property": "effective masses", "method": {"name": "r²SCAN+U without spin–orbit coupling or phonons, as the bare bands' conductivity masses, averaged over each edge's carriers at 300 K", "program": "The DFT code and BoltzTraP2 26.3.1"}, "notes": ["A carrier's mass is the harmonic mean over directions.", "The distance to the next band is the least at one k-point, among the states within 0.1 eV of the edge.", "The moments are held in their order, which a real crystal may have lost at 300 K. Another order, even of nearly the same energy, can halve or double a heavy mass.", "Values are capped at 50 mₑ. A heavier mass is only rough, and the interpolation's noise can make it far too light.", "These masses can depend strongly on the U, and with the same U two codes differed by a quarter in one of our tests. Real carriers in such a crystal may hop as small polarons, which are left out.", "The remaining notes are on the crystal's structure and ground state.", "The crystal's structure is within 0.1 Å of space group P312.", "In our tests on five chlorides and bromides, the gap in r²SCAN with a U was up to 1.5 eV too narrow. We have tested no fluoride, whose gap may be several eV too narrow.", "r²SCAN+U can choose the wrong magnetic order, or give one to a crystal that really has none.", "With a U, an order of the d orbitals can distort a crystal far more than it really does."], "caution": "Some of these results are doubtful; see the notes after them.", "values": {"electron_mass_mₑ": "over 50", "electron_masses_by_direction_mₑ": {"along a": 39, "along b": "over 50", "along c": "over 50"}, "electron_density_of_states_mass_mₑ": 28, "effective_density_of_conduction_states_at_300_K_per_cm3": 3.8e+21, "distance_to_the_next_conduction_band_of_its_spin_eV": 0.17, "hole_mass_mₑ": "over 50", "hole_masses_by_direction_mₑ": {"along a": "over 50", "along b": "over 50", "along c": "over 50"}, "hole_density_of_states_mass_mₑ": 26, "effective_density_of_valence_states_at_300_K_per_cm3": 3.4e+21, "distance_to_the_next_valence_band_of_its_spin_eV": 0.05}, "structure": {"cell": {"a": 5.233, "b": 9.112, "c": 5.692, "beta": 90.12}, "sites": [["K", "2a", 0, 0, 0], ["Ni", "2b", 0, 0.6688, 0.5], ["Co", "2b", 0, 0.3337, 0.5], ["F", "4c", 0.1258, 0.4942, 0.6842], ["F", "4c", 0.1751, 0.1899, 0.6854], ["F", "4c", 0.1942, 0.8143, 0.6915]], "relaxed_in": "r²SCAN+U (U = 2.4 eV on Ni and 2.3 eV on Co)", "starting_structure": "a guess, made by putting other elements into another crystal's structure, and relaxing or resizing it with learned potentials"}, "ground_state": {"method": "r²SCAN+U", "program": "dft", "energy_above_hull_meV_per_atom": 34, "magnetic_order": "antiferromagnetic"}, "notes_on_the_results": {"notes": ["Electrons: 38.9 mₑ along a, 29000 along b and over 100000 along c, with a harmonic mean of 120. Their density-of-states mass, with all bands and valleys, is 28.3 mₑ. At the edge's own wavevector, the next band of its spin lies 0.22 eV higher. Among the states within 0.1 eV of the edge, that vertical distance falls to about 0.17 eV.", "Holes: 63 mₑ along a, 77 along b and 1800 along c, with a harmonic mean of 100. Their density-of-states mass, with all bands and valleys, is 26.3 mₑ. At the edge's own wavevector, the next band of its spin lies 0.08 eV lower. Among the states within 0.1 eV of the edge, that vertical distance falls to about 0.05 eV.", "The magnetic cell is twice as large as the crystal's primitive cell. That folds the bands, so the next band can be the same one, brought from another wavevector.", "The remaining notes are on the crystal's structure and ground state.", "The crystal's relaxation began in space group P312 with 9 atoms in the primitive cell, and didn't keep that symmetry."], "on_the_method": {"known_error": "We have no test on magnets or on bands as narrow as its electrons' and holes', whose masses depend strongly on the functional and the U, and whose real carriers often hop as small polarons."}}, "run_times": {"this_property": ["r²SCAN+U single point with band energies, 4 runs (18 atoms, 144 k-points, spin-polarised): from 33 s (bands at 40 k-points) to 3.2 min (bands at 320 k-points) on 16 vCPUs (Intel Xeon), summing to 8.0 min.", "BoltzTraP2, band interpolation and Boltzmann transport (18 atoms, 14 bands, 114 irreducible k-points): 9 s on 4 vCPUs (AMD EPYC).", "Together these used 2.1 vCPU-hours."]}}